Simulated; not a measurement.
{"formula": "LaHfNbN3", "space_group": "P2_1/m", "property": "band gap", "method": {"name": "HSE06, without phonons or spin–orbit coupling", "program": "dft", "known_error": "In our tests HSE06 closed several narrow gaps, of up to 0.3 eV, and an optical one of 0.75 eV. A zero can also be false where the real crystal has a lower symmetry."}, "notes": ["The calculation keeps the crystal's symmetry, so it could miss a gap that needs orbitals or charges to order, or atoms to pair."], "values": {"band_gap_eV": 0.0}, "structure": {"cell": {"a": 5.754, "b": 3.31, "c": 8.585, "beta": 103.38}, "sites": [["La", "2e", 0.1443, 0.25, 0.192], ["Hf", "2e", 0.7318, 0.25, 0.4502], ["Nb", "2e", 0.3804, 0.25, 0.8641], ["N", "2e", 0.0657, 0.25, 0.6492], ["N", "2e", 0.5321, 0.25, 0.6462], ["N", "2e", 0.7379, 0.25, 0.014]], "relaxed_in": "r²SCAN", "starting_structure": "a calculated one from the Alexandria database"}, "ground_state": {"method": "r²SCAN", "program": "dft", "energy_above_hull_meV_per_atom": 31, "band_gap_eV": 0.0, "band_gap_with_spin_orbit_eV": 0.0, "magnetic_order": "none"}, "run_times": {"this_property": ["HSE06 single point with band energies (12 atoms, 96 k-points, bands at 10 k-points): 34 s on 16 vCPUs (AMD EPYC).", "HSE06 single point (12 atoms, 96 k-points): 25 s on 16 vCPUs (AMD EPYC).", "Together these used 16 vCPU-minutes."]}}